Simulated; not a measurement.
{"formula": "Al17O21N3", "space_group": "P1", "property": "Seebeck coefficient against doping and temperature", "of": {"carriers": "electrons"}, "method": {"name": "Boltzmann equation at a constant relaxation time, on r²SCAN's bands with spin–orbit coupling", "program": "The DFT code and BoltzTraP2 26.3.1", "known_error": "In our only tests with gaps over 1 eV in r²SCAN, on three oxides and TiCoSb, whose gaps reach 2.2 eV, it fell short of all 14 measured coefficients, typically by a third. Our checks add no k-points between the lines that a note describes, so a value can occasionally be off by several times what they show, above all where many bands cross near an edge, as in a supercell."}, "notes": ["Each mass is that of one parabolic band with as many electrons and the same conductivity or Seebeck coefficient.", "The values without an axis are for grains of all orientations side by side. In so low a symmetry the axes are the conductivity's principal ones, which are found anew at each doping and temperature.", "While one sign of carrier conducts, the coefficient depends on how the relaxation time changes with energy, and not on its length. The second set of values has scattering in proportion to the density of states, which in doped crystals missed measurements by more, nearly always falling short, and sometimes had the wrong sign.", "The highest power factor is sought among the dopings of 10¹⁷ to 10²¹ per cm³ that give the coefficient the carriers' own sign, and leave the Fermi level within 0.5 eV of the gap.", "Doping only moves the Fermi level in the static crystal's bands, which is crude at 10²¹ per cm³. Phonon drag and polarons are left out, and whether the crystal can be so doped or so heated isn't calculated.", "The remaining notes are on the crystal's structure and ground state.", "The gap in r²SCAN is typically 20 to 30% too narrow, by our tests."], "caution": "Some of these results are doubtful; see the notes after them.", "values": {"net_doping_per_cm3": [1e+18, 1e+19, 1e+20, 1e+21], "seebeck_coefficient_microvolt_per_K": {"300 K": [-373, -185, -55, null], "600 K": [-463, -269, -103, null], "900 K": [-517, -320, -142, null]}, "seebeck_coefficient_with_scattering_by_density_of_states_microvolt_per_K": {"300 K": [-328, -146, -34, null], "600 K": [-416, -223, -69, null], "900 K": [-467, -272, -100, null]}, "seebeck_coefficient_by_axis_microvolt_per_K": {"best conducting": {"300 K": [-373, -185, -55, null], "600 K": [-463, -269, -103, null], "900 K": [-517, -320, -142, null]}, "second": {"300 K": [-373, -185, -55, null], "600 K": [-463, -269, -103, null], "900 K": [-517, -320, -142, null]}, "third": {"300 K": [-373, -185, -55, null], "600 K": [-463, -268, -103, null], "900 K": [-516, -320, -142, null]}}, "conductivity_over_relaxation_time_1e18_per_ohm_m_s": {"300 K": [0.071, 0.7, 6.6, null], "600 K": [0.069, 0.68, 6.5, null], "900 K": [0.067, 0.66, 6.4, null]}, "conductivity_over_relaxation_time_by_axis_1e18_per_ohm_m_s": {"best conducting": {"300 K": [0.073, 0.72, 6.8, null], "600 K": [0.071, 0.7, 6.7, null], "900 K": [0.069, 0.68, 6.6, null]}, "second": {"300 K": [0.071, 0.7, 6.7, null], "600 K": [0.069, 0.69, 6.6, null], "900 K": [0.067, 0.67, 6.4, null]}, "third": {"300 K": [0.069, 0.68, 6.4, null], "600 K": [0.067, 0.66, 6.3, null], "900 K": [0.065, 0.64, 6.2, null]}}, "fermi_level_above_the_conduction_band_bottom_eV": {"300 K": [-0.05, 0.03, 0.19, null], "600 K": [-0.15, -0.02, 0.18, null], "900 K": [-0.27, -0.09, 0.16, null]}, "conductivity_mass_in_electron_masses": {"300 K": [0.4, 0.4, 0.42, null], "600 K": [0.41, 0.41, 0.43, null], "900 K": [0.42, 0.42, 0.44, null]}, "seebeck_mass_in_electron_masses": {"300 K": [0.39, 0.39, 0.4, null], "600 K": [0.39, 0.4, 0.4, null], "900 K": [0.4, 0.4, 0.41, null]}, "highest_power_factor_over_relaxation_time_1e10_W_per_m_K2_s": {"300 K": 2.6, "600 K": 7.2, "900 K": 13}, "doping_at_that_power_factor_per_cm3": {"300 K": 2e+19, "600 K": 6e+19, "900 K": 1e+20}, "seebeck_coefficient_at_that_power_factor_microvolt_per_K": {"300 K": -129, "600 K": -133, "900 K": -134}, "gap_of_these_bands_eV": 4.98}, "structure": {"cell": {"a": 5.656, "b": 7.923, "c": 9.643, "alpha": 66.24, "beta": 73, "gamma": 89.6}, "sites": [["Al", "1a", 0, 0, 0], ["Al", "1a", 0.0035, 0.9971, 0.5058], ["Al", "1a", 0.0824, 0.7012, 0.8335], ["Al", "1a", 0.1705, 0.1707, 0.6706], ["Al", "1a", 0.1809, 0.6571, 0.1637], ["Al", "1a", 0.2632, 0.6252, 0.5082], ["Al", "1a", 0.3358, 0.3366, 0.8489], ["Al", "1a", 0.3517, 0.3309, 0.3306], ["Al", "1a", 0.419, 0.0327, 0.1677], ["Al", "1a", 0.5026, 0.9963, 0.5072], ["Al", "1a", 0.5951, 0.9652, 0.8413], ["Al", "1a", 0.6521, 0.6619, 0.6833], ["Al", "1a", 0.6692, 0.6589, 0.1627], ["Al", "1a", 0.744, 0.3687, 0.505], ["Al", "1a", 0.8243, 0.3295, 0.8465], ["Al", "1a", 0.8287, 0.8228, 0.3447], ["Al", "1a", 0.9233, 0.294, 0.1779], ["O", "1a", 0.0096, 0.2475, 0.0021], ["O", "1a", 0.0145, 0.2391, 0.5029], ["O", "1a", 0.1456, 0.904, 0.1723], ["O", "1a", 0.1682, 0.4164, 0.1891], ["O", "1a", 0.1678, 0.4046, 0.6833], ["O", "1a", 0.1694, 0.9242, 0.6612], ["O", "1a", 0.3206, 0.089, 0.843], ["O", "1a", 0.3272, 0.0814, 0.3427], ["O", "1a", 0.338, 0.5754, 0.8327], ["O", "1a", 0.3429, 0.5828, 0.3256], ["O", "1a", 0.4944, 0.7577, 0.0202], ["O", "1a", 0.504, 0.2407, 0.9958], ["O", "1a", 0.6619, 0.4175, 0.6837], ["O", "1a", 0.6679, 0.4205, 0.1813], ["O", "1a", 0.6804, 0.9111, 0.6662], ["O", "1a", 0.6897, 0.9046, 0.1726], ["O", "1a", 0.8415, 0.0676, 0.3468], ["O", "1a", 0.8399, 0.5764, 0.8219], ["O", "1a", 0.8477, 0.5951, 0.326], ["O", "1a", 0.9982, 0.7589, 0.5003], ["O", "1a", 1.0001, 0.7455, 0.0138], ["N", "1a", 0.4823, 0.2355, 0.5063], ["N", "1a", 0.5239, 0.7585, 0.506], ["N", "1a", 0.8615, 0.0944, 0.8359]], "relaxed_in": "r²SCAN", "starting_structure": "a calculated one from the Materials Project"}, "ground_state": {"method": "r²SCAN", "program": "dft", "energy_above_hull_meV_per_atom": 52, "magnetic_order": "none"}, "notes_on_the_results": {"notes": ["The bands have a gap of 4.98 eV, against a gap of 4.98 eV without spin–orbit coupling.", "Within 0.3 eV of their bottom, the conduction bands have minima at Γ (one valley).", "The sums count the calculated bands' states within 1.2 eV of the band edges, with BoltzTraP2's limit on the Fermi function's argument (fd._FD_XMAX) set to 60. For the second set, our script finds the mean squared velocity at each energy in bins of 0.005 meV, on up to eight randomly shifted k-meshes.", "BoltzTraP2 interpolated the bands from 706 k-points that symmetry leaves distinct, and misses further points near the edges by about 1 meV. The crystal's lattice planes lie up to 8.4 Å apart, so each k-point near a band edge was put on a line of 16 across the zone, at right angles to those planes. As a check, the sums were repeated with lines of half as many, and with a Fourier series that is smoother from one line to the next, each time with other random shifts. That changes the given tables of Seebeck coefficients and conductivities by 1% or less, with a coefficient's size taken as at least 86 μV/K and at most 500.", "A null Seebeck coefficient at one doping is where the Fermi level would lie over 0.5 eV beyond the gap, which wasn't calculated."]}, "run_times": {"this_property": ["r²SCAN+SOC single point with band energies, 3 runs (41 atoms, 36 k-points): from 91 s (bands at 58 k-points) to 2.5 min (bands at 107 k-points) on 16 vCPUs (AMD EPYC), summing to 5.6 min.", "r²SCAN+SOC single point with band energies, 3 runs (41 atoms, 36 k-points): from 4.7 min (bands at 173 k-points) to 40 min (bands at 174 k-points) on 16 vCPUs (Intel Xeon), summing to 62 min.", "BoltzTraP2, band interpolation and Boltzmann transport, 3 runs (41 atoms, 20 bands): from 19 s to 29 s (both of those: 706 irreducible k-points) on 4 vCPUs (AMD EPYC), summing to 73 s.", "BoltzTraP2, band interpolation and search for valleys (41 atoms, 20 bands, 191 irreducible k-points): 3 s on 4 vCPUs (AMD EPYC).", "Together these used 18 vCPU-hours."]}}